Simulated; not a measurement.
{"formula": "MnAuAl2", "space_group": "P4/mmm", "property": "Mössbauer parameters", "of": {"nucleus": "197Au"}, "method": {"name": "r²SCAN", "program": "dft", "known_error": "Those of linear gold(I) were 11 to 38% too small, and those of square-planar gold(III) up to 1.9 mm/s off, most of all where the measured one is near zero. These runs use the DFT code's usual PAW data, as the ground state did."}, "notes": ["The hyperfine field rests on the calculated magnetic order, leaves out its orbital and dipolar parts, which can be as large, and isn't given as a value. It has hardly been tested at this nucleus, and may be several times off.", "Spin–orbit coupling is left out, which can move the gradients at and beside Au. In our tests it moved some heavy elements' by next to nothing, and Bi's in Bi₂Se₃ by over half.", "The gradients are those of the magnetic state, whose order, uneven filling of the orbitals or slight distortion can give a site a gradient or an asymmetry that the structure's symmetry forbids.", "The line was fitted to shifts from −1.47 to +2.45 mm/s, so one outside that range may be further off.", "The remaining notes are on the crystal's structure and ground state.", "r²SCAN can give a metal moments that are too large, or that the real one lacks, and can choose the wrong order."], "caution": "The crystal's structure or ground state is in some doubt; see the notes after the results.", "values": {"sites": {"Au": {"isomer_shift_mm_per_s": null, "quadrupole_splitting_mm_per_s": 0.38, "Vzz_1e21_V_per_m2": 3.59, "asymmetry": 0, "Vzz_axis": "along c", "contact_hyperfine_field_T": null}}}, "structure": {"cell": {"a": 2.869, "c": 7.25}, "sites": [["Mn", "1a", 0, 0, 0], ["Au", "1b", 0, 0, 0.5], ["Al", "2h", 0.5, 0.5, 0.2344]], "relaxed_in": "r²SCAN", "starting_structure": "a calculated one from the Alexandria database"}, "ground_state": {"method": "r²SCAN", "program": "dft", "energy_above_hull_meV_per_atom": 118, "magnetic_order": "antiferromagnetic"}, "notes_on_the_results": {"notes": ["The parameters are for atoms at rest. Velocities are for the γ ray of 77.3 keV. The splitting has the sign of eQVzz, for the ground level's tabulated quadrupole moment Q of +547 mb (Stone, IAEA, INDC(NDS)-0833, 2021).", "At Au the isomer shift comes out as +2.47 mm/s.", "At Au the calculation gives a contact hyperfine field of zero.", "By Löwdin's projections in the DFT code, Au's d orbitals hold 9.61 electrons, and dxy + dx²−y² − (dxz + dyz)/2 − dz² is +0.02, with z along the axis of Vzz. These counts move charge from anions to cations, so they compare only between sites with like neighbours, and to about 0.03 electron. A positive imbalance makes Vzz more positive, but uneven p orbitals, which aren't counted, often outweigh it.", "The isomer shift is against a source in Pt, from the density at the nucleus by a straight line that is fitted to the measured shifts of 12 sites. It misses those by nearly a fifth of their range, so the shift isn't given as a value.", "The remaining notes are on the crystal's structure and ground state.", "The crystal's relaxation moved far from the starting structure."]}, "run_times": {"this_property": ["r²SCAN single point with electric field gradients (8 atoms, 3,136 k-points, spin-polarised): 3.8 min on 4 vCPUs (Intel Xeon).", "r²SCAN single point with electric field gradients on a coarser k-mesh as a check (8 atoms, 1,452 k-points, spin-polarised): 2.7 min on 4 vCPUs (Intel Xeon).", "r²SCAN single point (8 atoms, 1,734 k-points, spin-polarised): 37 s on 16 vCPUs (Intel Xeon).", "Together these used 36 vCPU-minutes."]}}